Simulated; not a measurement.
{"film": "amorphous InGaZnO₄ (cooled at 3 K/ps)", "defect": "an oxygen vacancy", "method": "Plane-wave PAW DFT in VASP 6.6.1, with the potentials In_d, Ga_d_GW, Zn, O and H, at 450 eV, in a periodic amorphous cell of about 72 metal atoms, made self-consistent at the one k-point (¼, ¼, ¼). Each run begins with a rough one in PBEsol, which in a charged cell gives a BRMIX warning, as it starts from neutral atoms. Every run is a single point at a structure that r²SCAN relaxed in our DFT code, in a cell that a learned potential had quenched. A defect's structure is a minimum from a search about one site. It needn't be the lowest there, nor its charge the stable one. The cell has one defect for about 100 O, and a uniform background cancels any charge. Its O are matched to the perfect film's by the least movement, which also names any vacant site, and a distance from the defect is from the nearest of that site and its H. r²SCAN and LAK are meta-GGAs, and HSE06 is a screened hybrid. A quadrupole coupling, as NMR sees it, is C_Q = eQV_zz/h, where V_zz is the largest principal value in size of the electric field gradient at the nucleus, with the atoms at rest and no spin. η is that tensor's asymmetry, from 0 to 1, and near 1 the sign of C_Q means little. Q is 2.85783 for ²H, −25.58 for ¹⁷O, 772 for ¹¹⁵In, 107 for ⁷¹Ga and 122 for ⁶⁷Zn, in mb (Pyykkö, Mol. Phys. 116, 1328, 2018), the last good to 8%. The cores are frozen, so their polarisation is left out. The atoms described are any H, any hydroxyl's O, the nearest metal to any H on metal and, where electrons are trapped, the nearby metal or pair of metals whose spheres gain most s electrons in r²SCAN. Beside an H, those must also match the metals that hold the electrons in our DFT code. If that leaves no O or no metal, the most changed one is added, which is that within 4 Å whose 1s level the defect moves most, up or down. In, Ga and Zn count as bonded to O within 2.65, 2.35 and 2.5 Å, and to H within 2.45, 2.2 and 2.25, and H to O within 1.3.", "film's_making": "The film is modelled by 8 cubic, periodic and stoichiometric cells of 168 atoms, with no surface and no hydrogen of their own. A learned potential cooled each from a melt, at 3 K/ps from 1,900 to 700 K, at no pressure. r²SCAN relaxed the cells to zero pressure, though a cube keeps a shear stress of about 1 GPa, and aged them: it put a vacancy (neutral, and +2) or a proton at each O, or a hydride beside each metal atom, relaxed, undid that and relaxed again, and kept any form that was over 0.04 eV lower with no O–O or metal–metal bond. A wider search can still find lower ones. A sputtered or ALD film isn't made so, and its structure may differ.", "known_errors": "Against PySCF's r²SCAN with all electrons in 11 small molecules, the gradients at In, Ga and Zn were on average 10 to 12% too small with the usual potentials, and 2 to 4% with semicore ones, which free the next s and p shells. With either they were about 4% too small at O, and 3% too large at H. In four cells of amorphous InGaZnO₄, semicore potentials raised In's by 10%, Ga's by 9% and Zn's by 4%. No value here is corrected for that. In five defects' cells with the usual potentials, a cutoff of 600 eV or four k-points moved an element's in r²SCAN by under 1% on average. No larger cell was tried, and no second code has repeated a film.", "lab_check": "Against seven measured couplings of Zn, Ga and O in crystalline oxides and hydroxides, r²SCAN's median miss was 20%, which misses our bar of 15%, LAK's 20% and HSE06's 18%. r²SCAN's were 20 to 26% too small at three Ga, 43% at the one Zn, and up to 17% too large at three O. With semicore potentials, which we tried afterwards, its median miss was 18%. We found none at In or H, or in a film.", "series": "Quadrupole couplings: oxygen vacancies in amorphous InGaZnO₄ (cooled at 3 K/ps)", "cell": {"name": "cell 8, site 166", "atoms_with_no_defect": "In24 Ga24 Zn24 O96", "side_Å": 12.8, "film's_density_g/cm³": 5.88}, "charge": "0", "metals_about_the_vacant_site_in_the_perfect_film": "In3", "atoms_within_4_Å_of_the_defect_or_described_below,_by_their_numbers_in_this_cell,_xyz_in_Å": "the vacant site: 0.00 0.00 0.00; In 12: -0.98 -1.34 -0.09; In 8: -0.89 1.35 1.27; O 130: 1.13 1.89 0.38; In 16: 1.67 0.87 -1.46; O 155: -0.03 0.42 -2.77; Ga 37: 2.22 0.82 1.68; O 153: 0.52 -2.87 0.24; O 127: 1.94 -1.07 2.07; O 88: 0.63 1.04 2.78; O 72: -1.71 2.62 -0.40; O 165: 3.16 0.37 0.07; O 146: -1.11 -2.34 -2.17; O 90: -2.85 -0.24 -1.93; Ga 27: 0.63 -0.69 3.41; Ga 39: -1.44 -0.79 -3.18; Ga 34: 2.07 -2.69 1.22; O 157: -2.80 0.98 2.06; O 139: -1.02 -1.35 3.30; O 113: 2.65 -0.57 -2.66; O 163: 1.10 2.78 -2.36; O 137: -2.19 -3.14 0.26; Ga 24: -0.59 3.42 -1.67", "nuclei": [{"nucleus": "¹⁷O of atom 130", "is": "the most changed O within 4 Å", "neighbours_(and_how_many_O_each_metal_has)": "Ga at 1.88 Å (4 O), Ga at 2.00 Å (5 O), In at 2.18 Å (5 O), In at 2.28 Å (5 O)", "from_the_defect_Å": 2.24, "in_the_perfect_film": "Ga at 1.81 Å (4 O), Ga at 1.94 Å (5 O), In at 2.29 Å (6 O), In at 2.29 Å (6 O)", "moved_from_there_Å": 0.28, "in_the_perfect_film_in_r²SCAN": {"C_Q_MHz": -2.12, "η": 0.87}, "C_Q_MHz": {"r²SCAN": -2.69, "LAK": -2.62, "HSE06": -2.72}, "η": {"r²SCAN": 0.34, "LAK": 0.36, "HSE06": 0.34}}, {"nucleus": "¹¹⁵In of atom 12", "is": "a metal with a share of the trapped electrons", "neighbours": "O at 2.17, 2.20 and 2.31 Å; nearest metal In at 3.01 Å", "from_the_defect_Å": 1.66, "in_the_perfect_film": "O at 1.99, 2.10, 2.22, 2.34, 2.39 and 2.52 Å; nearest metal Ga at 3.10 Å", "moved_from_there_Å": 0.53, "s_electrons_gained_in_r²SCAN": 0.23, "in_the_perfect_film_in_r²SCAN": {"C_Q_MHz": -365, "η": 0.31}, "C_Q_MHz": {"r²SCAN": -410, "LAK": -421, "HSE06": -430}, "η": {"r²SCAN": 0.38, "LAK": 0.36, "HSE06": 0.37}}], "other_atoms_within_4_Å": {"columns": "the atom (and its neighbours), its distance from the defect in Å, C_Q in MHz in the perfect film in r²SCAN, the same here in r²SCAN, LAK and HSE06, and η here in r²SCAN", "rows": ["In 8 (5 O, was 6 O) 2.06 135 -110 -104 -118 0.74", "In 16 (5 O, was 6 O) 2.39 121 389 381 408 0.21", "O 155 (InGa2Zn) 2.80 4.56 5.55 5.34 5.71 0.50", "Ga 37 (5 O) 2.90 -12.1 -13.8 -13.7 -14.2 0.68", "O 153 (In2Ga, was In2GaZn) 2.92 3.21 3.39 3.16 3.59 0.04", "O 127 (Ga3) 3.03 5.49 5.18 4.87 5.36 0.56", "O 88 (InGa2) 3.04 2.46 2.50 2.28 2.62 0.14", "O 72 (In2GaZn) 3.16 1.64 -1.57 -1.55 1.74 0.98", "O 165 (InGa2) 3.18 4.98 4.90 4.52 5.15 0.40", "O 146 (In2GaZn) 3.38 2.30 -1.82 -1.67 -1.93 0.72", "O 90 (In2Ga, was In3Ga) 3.45 1.82 3.22 3.03 3.45 0.42", "Ga 27 (4 O) 3.54 -20.2 22.0 22.2 23.1 0.96", "Ga 39 (5 O) 3.58 10.3 7.3 -7.3 7.6 0.99", "Ga 34 (4 O) 3.61 13.2 12.1 12.1 12.5 0.22", "O 157 (In2Zn2) 3.62 2.21 2.68 2.51 2.78 0.90", "O 139 (InGaZn) 3.71 -4.71 -4.23 -4.01 -4.41 0.76", "O 113 (In2Zn2) 3.80 1.10 -1.50 -1.38 -1.60 0.23", "O 163 (InGa2Zn) 3.80 -1.73 -2.40 -2.43 -2.43 0.37", "O 137 (In3Ga) 3.84 2.31 1.72 1.64 1.77 0.87", "Ga 24 (5 O) 3.85 4.3 6.7 6.6 6.8 0.38"]}, "run_times": ["r²SCAN ground state, with core levels and field gradients, in VASP, 2 runs (167 to 168 atoms): 675 to 799 s each on 16 vCPUs (AMD EPYC, Intel Xeon).", "LAK ground state, with core levels and field gradients, in VASP (167 atoms): 456 s on 16 vCPUs (AMD EPYC).", "HSE06 ground state, with core levels and field gradients, in VASP (167 atoms): 2,570 s on 16 vCPUs (Intel Xeon)."]}